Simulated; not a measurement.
{"formula": "MgCdSi2As4", "space_group": "I-4", "property": "point defect", "of": {"defect": "Li on Cd's site"}, "method": {"name": "HSE06 supercell at one k-point, with the atoms held where r²SCAN left them after a search in PBEsol, and corrected for its size", "program": "VASP 6.6.1, with our DFT code for the band gap and the permittivities, and pydefect 0.10.1 for the correction"}, "notes": ["Charges from +1 to −1 were calculated, in a supercell of 48 atoms whose images lie 10.8 Å apart. There, at one mean-value k-point, away from Γ, VASP relaxed eight defect structures with PBEsol, and then, with r²SCAN, the best at each charge that the defect held. A relaxation stops, often at its first step in the second functional, once it is predicted to gain under 4 meV more in the first or 8 meV in the second, and that gain is counted. One that runs out of steps may have up to 50 meV left. The size correction (after Kumagai and Oba) uses a static permittivity of 12.0 to 12.3 by axis.", "Only the nearest neighbours are listed, so longer bonds may be left out.", "The remaining notes are on the crystal's structure and ground state.", "The gap in r²SCAN is typically 20 to 30% too narrow, by our tests."], "caution": "Some of these results are doubtful; see the notes after them.", "structure": {"cell": {"a": 5.913, "c": 10.823}, "sites": [["Mg", "2a", 0, 0, 0], ["Cd", "2c", 0, 0.5, 0.25], ["Si", "2b", 0, 0, 0.5], ["Si", "2d", 0, 0.5, 0.75], ["As", "8g", 0.2114, 0.2535, 0.6229]], "relaxed_in": "r²SCAN", "starting_structure": "a calculated one from the Open Quantum Materials Database"}, "values": {"host_band_gap_eV": 1.88, "stable_charges": [0, -1], "transition_levels": [{"charges": "0/-1", "above_valence_band_eV": null, "below_conduction_band_eV": null}]}, "ground_state": {"method": "r²SCAN", "program": "our DFT code", "energy_above_hull_meV_per_atom": 0, "magnetic_order": "none"}, "notes_on_the_results": {"notes": ["VASP then ran HSE06 on three of the defect's structures and on the perfect cell, with the atoms held. Those are the states that were stable in r²SCAN or might become so, and the hybrid hasn't tested any other charge. The valence-band top is the perfect cell's highest level, moved by r²SCAN's step from its k-point to the true top, and the gap of 1.9 eV is HSE06's by our DFT code.", "A carrier is widely spread in the hybrid. In so small a cell its exchange with itself and the size correction then make its level too deep, so that isn't settled. In our tests such acceptors came out 0.15 to 0.35 eV deeper than measured.", "As the Fermi level rises through the gap, the defect's charge goes from 0 to −1. (0/−1) isn't settled, and came out 0.10 eV above the valence-band top and 1.78 eV below the conduction-band bottom. No positive state was found to be stable in the gap (though the crossing (+1/0) lies only 0.27 eV inside the valence band).", "Counting from the valence-band top, the study from r²SCAN's energies, in the same gap, has (0/−1) shallow, about 0.033 eV from the valence-band top by a hydrogen-like model.", "At a charge of −1, it has 4 As at 2.54 Å, where Cd had 4 As at 2.66 Å. At a charge of 0, with one unpaired electron and 41% of the atoms' spin on two As, it has 4 As at 2.53 to 2.59 Å, where Cd had 4 As at 2.66 Å.", "At a charge of 0 a carrier has a wide orbital, which in so small a cell gains up to 0.12 eV too much by exchange with itself, so it may be bound that much less."], "on_the_method": {"known_error": "Only two deep acceptors' levels were checked, which were 0.06 and 0.13 eV deeper than measured."}}, "run_times": {"this_property": ["Our DFT code, r²SCAN single point (8 atoms, 4×4×4 k-mesh): 8 s on 4 vCPUs (Intel Xeon 6975P-C).", "Our DFT code, HSE06 single point with band energies (8 atoms, 4×4×4 k-mesh, bands at 4 k-points): 51 s on 16 vCPUs (Intel Xeon).", "Our DFT code, r²SCAN single point with band energies (8 atoms, 5×5×5 k-mesh, bands at 4 k-points): 10 s on 4 vCPUs (Intel Xeon Platinum 8259CL).", "Our DFT code, r²SCAN DFPT Γ-point phonons, permittivity and Born charges with their ground state (8 atoms, 75 k-points, 7×7×7 k-mesh for the density and further k-points of its own for the field's response): 2.8 min on 4 vCPUs (Intel Xeon 6975P-C).", "pydefect, finite-size charge corrections, 12 runs: 2 to 3 s each on 4 vCPUs (AMD EPYC), summing to 33 s.", "Its runs, timed or not, include those on the perfect crystal, and the semilocal search for the defect's structures."]}}